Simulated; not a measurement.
{"formula": "C11H9AgClN3S", "space_group": "P-1", "property": "effective masses", "method": {"name": "r²SCAN+rVV10 without spin–orbit coupling or phonons, as the bare bands' conductivity masses, averaged over each edge's carriers at 300 K", "program": "The DFT code and BoltzTraP2 26.3.1"}, "notes": ["A carrier's mass is the harmonic mean over directions.", "The distance to the next band is the least at one k-point, among the states within 0.1 eV of the edge.", "A density-of-states mass gives the effective density of states at 300 K, and can lie under the conductivity mass where a band isn't parabolic.", "Values are capped at 50 mₑ. A heavier mass is only rough, and the interpolation's noise can make it far too light.", "Coordinates of k are in the reciprocal axes of the conventional cell.", "The remaining notes are on the crystal's structure and ground state.", "r²SCAN+rVV10 puts Cu's and Ag's filled d levels too high, so such a compound's gap is typically 0.6 to 1.1 eV too narrow, and can close."], "caution": "Some of these results are doubtful; see the notes after them.", "values": {"electron_mass_mₑ": 7.5, "electron_masses_by_direction_mₑ": {"at 12° from [10−1]": 3.3, "at 28° from [1−11]": 18, "at 26° from the normal to the ac plane": 29}, "electron_density_of_states_mass_mₑ": 11, "effective_density_of_conduction_states_at_300_K_per_cm3": 8.7e+20, "conduction_bottom_at": "near k = (0.08, 0.17, 0.17)", "distance_to_the_next_conduction_band_eV": 0.01, "hole_mass_mₑ": 13, "hole_masses_by_direction_mₑ": {"at 13° from [01−1]": 8.0, "at 17° from [110]": 10, "at 13° from [1−10]": "over 50"}, "hole_density_of_states_mass_mₑ": 9.1, "effective_density_of_valence_states_at_300_K_per_cm3": 6.9e+20, "valence_top_at": "zone-boundary point k = (0.5, −0.5, 0)", "distance_to_the_next_valence_band_eV": 0.17}, "structure": {"cell": {"a": 6.931, "b": 6.957, "c": 12.93, "alpha": 91.66, "beta": 104.81, "gamma": 107.17}, "sites": [["Ag", "2i", 0.2437, 0.1113, 0.1225], ["C", "2i", 0.0911, 0.5994, 0.7925], ["C", "2i", 0.1148, 0.609, 0.6921], ["C", "2i", 0.2088, 0.2061, 0.5564], ["C", "2i", 0.2775, 0.1948, 0.666], ["C", "2i", 0.3265, 0.6878, 0.9797], ["C", "2i", 0.3547, 0.2299, 0.4974], ["C", "2i", 0.3688, 0.7713, 0.344], ["C", "2i", 0.4177, 0.7244, 0.6198], ["C", "2i", 0.4337, 0.7559, 0.4541], ["C", "2i", 0.4391, 0.7323, 0.8121], ["C", "2i", 0.486, 0.2054, 0.7148], ["N", "2i", 0.2889, 0.6745, 0.8636], ["N", "2i", 0.3072, 0.7268, 0.523], ["N", "2i", 0.329, 0.6908, 0.7054], ["H", "2i", 0.0048, 0.5595, 0.6136], ["H", "2i", 0.0476, 0.456, 0.1802], ["H", "2i", 0.0471, 0.1977, 0.5189], ["H", "2i", 0.1691, 0.1772, 0.7151], ["H", "2i", 0.2083, 0.7664, 0.3063], ["H", "2i", 0.2297, 0.7703, 1.0031], ["H", "2i", 0.2849, 0.5351, 1.0039], ["H", "2i", 0.4665, 0.8075, 0.1997], ["H", "2i", 0.4924, 0.7672, 0.017], ["S", "2i", 0.3166, 0.2449, 0.3601], ["Cl", "2i", 0.0929, 0.1428, 0.902]], "relaxed_in": "r²SCAN+rVV10", "starting_structure": "a measured one from the Crystallography Open Database"}, "ground_state": {"method": "r²SCAN+rVV10", "program": "dft", "energy_above_hull_meV_per_atom": 262, "magnetic_order": "none"}, "notes_on_the_results": {"notes": ["Holes, whose edge lies at the zone-boundary point k = (0.5, −0.5, 0): 7.96 mₑ at 13° from [01−1], 10.2 at 17° from [110] and 90 at 13° from [1−10], with a harmonic mean of 12.8. Their density-of-states mass, with all bands and valleys, is 9.07 mₑ. At the edge's own wavevector, the next band lies 0.41 eV lower. Among the states within 0.1 eV of the edge, that vertical distance falls to about 0.17 eV.", "HSE06 puts the valence top at zone-boundary point k = (0, 0, 0.5), so the holes' masses may differ from these."], "on_the_method": {"known_error": "We have no test on crystals of molecules or on bands as narrow as its electrons' and holes', whose masses depend strongly on the functional, and whose real carriers often hop as small polarons."}}, "run_times": {"this_property": ["r²SCAN+rVV10 single point with band energies, 6 runs (52 atoms, 24 k-points): from 15 s (bands at 1 k-point) to 1.9 min (bands at 306 k-points) on 16 vCPUs, summing to 5.7 min.", "BoltzTraP2, band interpolation and Boltzmann transport (52 atoms, 6 bands, 507 irreducible k-points): 7 s on 4 vCPUs (AMD EPYC).", "Together these used 92 vCPU-minutes."]}}